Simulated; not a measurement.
{"formula": "MnAl2O4", "space_group": "Fd-3m", "property": "altermagnetism and spin splitting", "method": {"name": "r²SCAN+U (U = 1.7 eV on Mn)", "program": "dft", "known_error": "Its classing of a given order agreed with a second analysis for all 137 antiferromagnets in our tests, so it is as sure as the calculated order and structure."}, "notes": ["The remaining notes are on the crystal's structure and ground state.", "In our tests on oxides of divalent Mn or Ni, the gap in r²SCAN with a U was mostly too narrow, by up to 1.8 eV.", "r²SCAN+U can choose the wrong magnetic order, or give one to a crystal that really has none."], "values": {"is_altermagnet": false, "largest_spin_moment_within_a_sphere_μB": 4.01}, "measured": ["Measured: ordered moment 3.7 μB (spinel, for Mn, neutron diffraction).", "Measured: ordered moment 3.58 μB (spinel, for Mn, 4.2 K, tetrahedral site, inversion 0.042, not corrected for inversion, neutron diffraction)."], "structure": {"origin_choice": 2, "cell": {"a": 8.209}, "sites": [["Mn", "8a", 0.125, 0.125, 0.125], ["Al", "16d", 0.5, 0.5, 0.5], ["O", "32e", 0.2665, 0.2665, 0.2665]], "relaxed_in": "r²SCAN+U (U = 1.7 eV on Mn)", "starting_structure": "a calculated one from the Materials Project"}, "ground_state": {"method": "r²SCAN+U", "program": "dft", "energy_above_hull_meV_per_atom": 0, "magnetic_order": "antiferromagnetic"}, "notes_on_the_results": {"notes": ["In the calculated order, spins are opposed in all of the Mn–Mn pairs at 3.55 Å. The real crystal's pattern can be another.", "It isn't an altermagnet, since an inversion takes one spin's atoms to the other's, which makes the two spins' bands the same at every k-point. None of the orders that were searched is one."]}}